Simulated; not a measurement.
{"step": "SiH3N(CH3)2* → N(CH3)2* + SiH3*", "covered_by": "Si*, 18 in the cell, or 11.8 a nm²", "face": "TaSi₂(10-12)", "about": "Part of a network of reactions for the thermal atomic layer deposition of TaSi2 on itself. The slab was cut from the crystal at rev-vdW-DF2's lattice (a = 4.800, c = 6.586 Å), and is 7.6 Å thick, with its lowest 52% of atoms held and Si outermost. In rev-vdW-DF2 it had the lowest surface energy of 24 endings of 6 low-index faces that aren't polar, each in its smallest cell, at chemical potentials midway between those of the film's equilibria with its two neighbouring solids. In rev-vdW-DF2's tests of this slab with Cl, CO and an adatom, a finer k-mesh than the energies' moved an energy of adsorption by up to 0.009 eV (0.6%), a wider cell (where the site was the same) by 0.01 eV (0.7%), and more held layers by 0.06 eV (3.8%), where the percentages are of those energies' mean size.", "method": "Plane-wave PAW DFT in our DFT code. rev-vdW-DF2 made the structures and vibrations, from starts that learned potentials proposed, and r²SCAN+rVV10, optB88-vdW and RPBE are single points on those structures. optB88-vdW is close kin to rev-vdW-DF2, so their agreement shows little. RPBE has no dispersion, so it binds large fragments too weakly, to the slab and to each other. A star marks what is adsorbed. Energies are electronic, with no zero-point energy unless they say so. PET-MAD ran with D3 dispersion. The slab is Ta27Si60, with its lowest 45 atoms held, in a cell of 1.53 nm² by 27.5 Å, with a dipole correction. Its k-mesh is 2×2 shifted for structures and 3×3 shifted for energies, which are extrapolated from a Gaussian smearing of 0.2 eV. Each energy had a search for lower electronic states. rev-vdW-DF2's also tested for a magnet, and the other methods have spin only where it found one. In a bond or a structure the slab's atoms are marked (s) and the layer's (l), and z is from the slab's highest atom under the layer alone. Atoms count as bonded within 1.22 times the sum of their covalent radii plus 0.1 Å, and hollows of different stacking aren't told apart. Wavenumbers are with the slab held still, so by the reduced mass the stretch of a bond to one of its atoms is too low, by up to about half where that atom is much the lighter. The layer is held still too, so the stretch of a heavy atom's bond to one of its light atoms can be several times too low. The layer serves as the surface. Its atoms stay near their places in the lowest arrangement found in which all touch the slab, and none of the slab's moves by over about 1.8 Å. Each energy is taken against that layer alone. Whatever the equation names is added to the whole layer. Whether such a layer would form, or last at a process's temperature, isn't tested here. Each reactant and product is at its lowest found, in a cell of its own with the whole layer. But SiH3N(CH3)2* was sought by landing the free molecule, so a lower form may lie behind a barrier. A path may pass through such a form, and the values still count from the given one.", "the_layer_alone_in_rev-vdW-DF2": {"copies_by_their_bonds": {"Si to 1 Si and 1 Ta": 5, "Si to 3 Si and 1 Ta": 4, "Si to 2 Si and 2 Ta": 4, "Si to 1 Si": 2, "Si to 4 Si and 2 Ta": 1, "Si to 1 Si and 2 Ta": 1, "no bond to the slab": 1}, "contacts_of_bonding_length_between_copies": {"Si–Si": 20}, "it_rebuilds_the_face": "It moves atoms of the slab by up to about 1.6 Å."}, "search": "The learned potential PET-MAD began 18 scans and 40 guesses with the bonds half made, and refined the lowest. DFT tried 3 of its lowest paths, and a lower one may exist. Moves between sites are taken to be faster than the step.", "known_errors": ["Against 15 barriers of small molecules on Ru, Rh, Ir and NiAl, derived from measurements (three are those of functionals that match molecular beams, one of them RPBE), the mean absolute error was 0.41 eV (46% of the mean size) in rev-vdW-DF2, 0.50 (55%) in r²SCAN+rVV10, 0.35 (39%) in optB88-vdW and 0.16 (18%) in RPBE. On average rev-vdW-DF2 put the 7 from the gas 0.56 eV (77%) too low, the 5 splittings on the surface 0.29 eV (31%) too low and the 3 recombinations 0.28 eV (22%) too high. In rev-vdW-DF2, 29 differences between them of over 0.2 eV (0.87 on average) were 58% off, and 86% had the right sign. So rev-vdW-DF2 missed our pass mark (0.2 eV and 25%, with differences under 50% off and 85% right in sign). RPBE met it. Trends between faces are barely tested. No measured case had a halogen, a precursor or a large ligand, or was on Mo or a silicide.", "That check is of clean faces. Among spectators only two values were checked, water's binding among O on Ru and CO's barrier to burning among O on Rh (with 0.44 of a layer, against the measured 0.5), and the mean absolute error was 0.18 eV (20% of the mean size) in rev-vdW-DF2, 0.33 (37%) in r²SCAN+rVV10, 0.18 (21%) in optB88-vdW and 0.27 (30%) in RPBE. These are too few for a pass.", "A lower arrangement may exist. A fragment that is no step's reactant has seldom had such a start.", "Of 161 random states and tops on covered faces, a search twice as long from another seed found one lower by over 0.1 eV for 29 (18%), by 1.12 eV at most, and only a higher one for 25. It found one for 1 of the 2 that had none.", "In 14 random cases with no spin in the narrower cells, VASP's r²SCAN+rVV10 gave the saddles' heights over their two ends within 0.008 eV of this program's on average (1.0% of their mean size), and 0.04 eV at worst."], "outcome": "The top is a saddle that was converged on DFT's forces, with a negative curvature along its mode. DFT relaxations from its two sides gave the structures before and after it. Those could stop at 0.05 eV/Å, so either may be a shelf and no true minimum.", "top_above_the_reactants_eV": {"covered": {"rev-vdW-DF2": 0.52, "r²SCAN+rVV10": 0.51, "optB88-vdW": 0.54, "RPBE": 0.48, "range": "0.06 eV, 12% of their mean size (0.03 eV without RPBE)"}, "clean": {"rev-vdW-DF2": 0.3, "r²SCAN+rVV10": 0.37, "optB88-vdW": 0.31, "RPBE": 0.34}}, "top_above_the_free_molecule_eV": {"covered": {"rev-vdW-DF2": -0.55, "r²SCAN+rVV10": -0.71, "optB88-vdW": -0.55, "RPBE": 0.39, "range": "1.10 eV, 200% of their mean size (0.16 eV without RPBE)", "signs": "differ, but only by RPBE's"}, "clean": {"rev-vdW-DF2": -1.36, "r²SCAN+rVV10": -1.46, "optB88-vdW": -1.17, "RPBE": -0.17}}, "top_above_the_products_eV": {"covered": {"rev-vdW-DF2": 1.14, "r²SCAN+rVV10": 1.25, "optB88-vdW": 1.2, "RPBE": 1.43, "range": "0.29 eV, 23% of their mean size (0.11 eV without RPBE)"}, "clean": {"rev-vdW-DF2": 0.55, "r²SCAN+rVV10": 0.64, "optB88-vdW": 0.68, "RPBE": 0.5}}, "reaction_energy_eV": {"covered": {"rev-vdW-DF2": -0.62, "r²SCAN+rVV10": -0.74, "optB88-vdW": -0.66, "RPBE": -0.95, "range": "0.33 eV, 44% of their mean size (0.12 eV without RPBE)", "signs": "agree"}, "clean": {"rev-vdW-DF2": -0.25, "r²SCAN+rVV10": -0.28, "optB88-vdW": -0.37, "RPBE": -0.17}}, "rise_of_the_top_from_the_clean_face_eV": {"rev-vdW-DF2": 0.8, "r²SCAN+rVV10": 0.75, "optB88-vdW": 0.62, "RPBE": 0.56, "range": "0.24 eV, 35% of their mean size (0.18 eV without RPBE)", "signs": "agree"}, "rates": {"about": "By transition-state theory, at kT/h over the highest in free energy of the top and the two sides, with no tunnelling, diffusion or count of equivalent paths. Where two fragments meet, a constant is per site, and is to be multiplied by both coverages. The adsorbate's atoms vibrate harmonically on a rigid slab, with imaginary modes and those under 50 cm⁻¹ raised to that, which understates the entropy of what is loosely bound. They leave out the layer's own vibrations and the entropy of its arrangements.", "°C": [200, 300, 400], "forward": {"rev-vdW-DF2_zero_point_change_to_the_top_eV": -0.05, "rev-vdW-DF2_prefactor_over_the_top_at_300_°C_per_s": "1.8e+12", "log10_rate_constant_per_s": {"rev-vdW-DF2": [7.1, 8.0, 8.7], "r²SCAN+rVV10": [7.3, 8.1, 8.8], "optB88-vdW": [6.9, 7.9, 8.5], "RPBE": [7.6, 8.4, 9.0], "range": [0.7, 0.5, 0.5], "range_without_RPBE": [0.4, 0.2, 0.3]}}, "backward": {"rev-vdW-DF2_zero_point_change_to_the_top_eV": 0.03, "rev-vdW-DF2_prefactor_over_the_top_at_300_°C_per_s": "7.5e+10", "log10_rate_constant_per_s": {"rev-vdW-DF2": [-1.6, 0.6, 2.1], "r²SCAN+rVV10": [-2.7, -0.4, 1.3], "optB88-vdW": [-2.2, 0.0, 1.6], "RPBE": [-4.7, -2.0, -0.1], "range": [3.1, 2.6, 2.2], "range_without_RPBE": [1.1, 1.0, 0.8]}}, "from_the_gas": {"about": "Of an ideal gas that is trapped at every collision, and then either leaves or takes this step, on 15 sites a nm².", "collisions_per_site_and_s_at_10_Pa": [9300.0, 8500.0, 7800.0], "log10_chance_per_collision": {"rev-vdW-DF2": [-0.3, -1.0, -1.5], "r²SCAN+rVV10": [0.0, -0.1, -0.5], "optB88-vdW": [-0.3, -1.0, -1.5], "RPBE": [-10.1, -9.2, -8.5], "range": [10.1, 9.1, 8.0], "range_without_RPBE": [0.3, 0.9, 1.0]}}}, "in_rev-vdW-DF2": {"apart": {"SiH3N(CH3)2*": "N to 1 Si", "N(CH3)2*": "N to 1 Si", "SiH3*": "Si to 1 Si"}, "along_the_path": {"before": {"eV_against_the_top_on_the_structures_mesh": -0.44, "parting_N5–Si10_Å": 1.84, "bonded": "N to 1 Si"}, "top": {"eV_against_the_top_on_the_structures_mesh": 0.0, "parting_N5–Si10_Å": 2.4, "bonded": "N to 1 Si; Si to 1 Si"}, "after": {"eV_against_the_top_on_the_structures_mesh": -0.81, "parting_N5–Si10_Å": 3.64, "bonded": "N to 1 Si; Si to 1 Si"}}, "at_the_top": {"bonds_to_the_slab_Å": {"N5–Si(l)": [1.83], "Si10–Si(l)": [2.4]}, "own_bonds_Å": {"C1–N5": 1.47, "N5–C6": 1.47, "Si10–H11": 1.5, "Si10–H12": 1.5, "Si10–H13": 1.52}, "bader_charge_e": -0.35, "bader_charges_e": {"C1": 0.3, "N5": -1.39, "C6": 0.31, "Si10": 2.25}, "work_function_eV": {"the_layer_alone": 4.92, "with_it": 4.21}, "wavenumbers_cm-1": "192i 61 78 101 180 213 232 237 256 279 333 385 478 498 775 828 866 924 994 1028 1075 1121 1136 1212 1388 1411 1425 1438 1440 1456 1942 2092 2111 2905 2907 2968 2971 2998 3004", "structure_Å": "C1 0.00 0.00 3.92; H2 -0.17 -0.48 4.90; H3 -0.88 -0.19 3.29; H4 0.09 1.09 4.08; N5 1.21 -0.57 3.30; C6 2.41 -0.34 4.12; H7 2.68 0.73 4.17; H8 2.22 -0.70 5.15; H9 3.26 -0.90 3.70; Si10 0.92 -2.91 2.89; H11 1.31 -3.84 4.00; H12 -0.47 -2.44 3.21; H13 2.23 -2.54 2.23; Si(l) 1.34 -0.11 1.54; Si(l) 0.32 -3.81 0.74"}}, "notes": ["SiH3N(CH3)2* is bound differently on the clean face (N to 1 Si; Si to 1 Si and 2 Ta; H to 1 Ta (×2)), so the two faces' values are of unlike states.", "SiH3N(CH3)2* is taken as it lands from the gas, with no full bond from its Si to the slab. A form with one may be much lower, and may be the one in which it lands on another face."], "doubts": ["Some of these results are doubtful; see the notes after them."], "notes_on_the_results": {"doubts": ["In rev-vdW-DF2 1 of 3 starts of SiH3N(CH3)2* on the clean face didn't stay as they were. The lowest of those became SiH2N(CH3)2* + H*, 0.13 eV above the given state, which may be short-lived."]}, "run_times": ["a search for a fragment's layers with the learned potential PET-MAD (120 atoms): 3,167 s on 16 vCPUs (AMD EPYC).", "anneals by molecular dynamics, and relaxations with a learned potential, and not DFT (105 atoms): 94 s on one shared H100.", "relaxations with a learned potential, and not DFT (105 atoms): 2 s on one shared H100.", "rev-vdW-DF2 relaxation of a slab in our DFT code, 5 runs (105 atoms): 73 to 184 s each on 16 vCPUs (AMD EPYC, Intel Xeon).", "rev-vdW-DF2 single point on a slab in our DFT code, with a search for lower electronic states, 4 runs (105 to 118 atoms): 32 to 1,225 s each on 16 vCPUs (AMD EPYC, Intel Xeon).", "a search for a fragment's poses with the learned potential PET-MAD (118 atoms): 963 s on 16 vCPUs (Intel Xeon).", "a search for a step's saddles with the learned potential PET-MAD (118 atoms): 2,930 s on 16 vCPUs (AMD EPYC).", "rev-vdW-DF2 search for a saddle and its ends in our DFT code, with the learned potential PET-MAD choosing the steps (118 atoms): 1,817 s on 16 vCPUs (Intel Xeon).", "r²SCAN+rVV10 single point on a slab in our DFT code, with a search for lower electronic states, 2 runs (105 to 118 atoms): 510 to 628 s each on 16 vCPUs (Intel Xeon).", "optB88-vdW single point on a slab in our DFT code, with a search for lower electronic states, 2 runs (105 to 118 atoms): 74 to 329 s each on 16 vCPUs (AMD EPYC, Intel Xeon).", "RPBE single point on a slab in our DFT code, with a search for lower electronic states, 2 runs (105 to 118 atoms): 79 to 115 s each on 16 vCPUs (AMD EPYC, Intel Xeon).", "rev-vdW-DF2 force constants of an adsorbate by finite differences in our DFT code, 3 runs (118 atoms): 678 to 917 s each on 16 vCPUs (AMD EPYC, Intel Xeon)."]}